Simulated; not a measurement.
{"film": "amorphous In–Ga–Zn oxide (In:Ga:Zn = 10:1:1)", "defect": "one added H", "method": "Plane-wave PAW DFT in VASP 6.6.1, with the potentials In_d, Ga_d_GW, Zn, O and H, at 450 eV, in a periodic amorphous cell of about 72 metal atoms, made self-consistent at the one k-point (¼, ¼, ¼). Each run begins with a rough one in PBEsol, which in a charged cell gives a BRMIX warning, as it starts from neutral atoms. Every run is a single point at a structure that r²SCAN relaxed in our DFT code, in a cell that a learned potential had quenched. A defect's structure is a minimum from a search about one site. It needn't be the lowest there, nor its charge the stable one. The cell has one defect for about 100 O, and a uniform background cancels any charge. Its O are matched to the perfect film's by the least movement, which also names any vacant site, and a distance from the defect is from the nearest of that site and its H. r²SCAN and LAK are meta-GGAs, and HSE06 is a screened hybrid. A quadrupole coupling, as NMR sees it, is C_Q = eQV_zz/h, where V_zz is the largest principal value in size of the electric field gradient at the nucleus, with the atoms at rest and no spin. η is that tensor's asymmetry, from 0 to 1, and near 1 the sign of C_Q means little. Q is 2.85783 for ²H, −25.58 for ¹⁷O, 772 for ¹¹⁵In, 107 for ⁷¹Ga and 122 for ⁶⁷Zn, in mb (Pyykkö, Mol. Phys. 116, 1328, 2018), the last good to 8%. The cores are frozen, so their polarisation is left out. The atoms described are any H, any hydroxyl's O, the nearest metal to any H on metal and, where electrons are trapped, the nearby metal or pair of metals whose spheres gain most s electrons in r²SCAN. Beside an H, those must also match the metals that hold the electrons in our DFT code. If that leaves no O or no metal, the most changed one is added, which is that within 4 Å whose 1s level the defect moves most, up or down. In, Ga and Zn count as bonded to O within 2.65, 2.35 and 2.5 Å, and to H within 2.45, 2.2 and 2.25, and H to O within 1.3.", "film's_making": "The film is modelled by 7 cubic, periodic and stoichiometric cells of 177 atoms, with no surface and no hydrogen of their own. A learned potential cooled each from a melt, at 30 K/ps from 1,900 to 700 K, at no pressure. Most compositions were cooled more slowly, but those like this one then tend to crystallise. 1 more of this film's cells was dropped for beginning to crystallise. r²SCAN relaxed the cells to zero pressure, though a cube keeps a shear stress of about 1 GPa, and aged them: it put a vacancy (neutral, and +2) or a proton at each O, or a hydride beside each metal atom, relaxed, undid that and relaxed again, and kept any form that was over 0.04 eV lower with no O–O or metal–metal bond. A wider search can still find lower ones. A sputtered or ALD film isn't made so, and its structure may differ.", "known_errors": "Against PySCF's r²SCAN with all electrons in 11 small molecules, the gradients at In, Ga and Zn were on average 10 to 12% too small with the usual potentials, and 2 to 4% with semicore ones, which free the next s and p shells. With either they were about 4% too small at O, and 3% too large at H. In four cells of amorphous InGaZnO₄, semicore potentials raised In's by 10%, Ga's by 9% and Zn's by 4%. No value here is corrected for that. In five defects' cells with the usual potentials, a cutoff of 600 eV or four k-points moved an element's in r²SCAN by under 1% on average. No larger cell was tried, and no second code has repeated a film.", "lab_check": "Against seven measured couplings of Zn, Ga and O in crystalline oxides and hydroxides, r²SCAN's median miss was 20%, which misses our bar of 15%, LAK's 20% and HSE06's 18%. r²SCAN's were 20 to 26% too small at three Ga, 43% at the one Zn, and up to 17% too large at three O. With semicore potentials, which we tried afterwards, its median miss was 18%. We found none at In or H, or in a film.", "series": "Quadrupole couplings: added H atoms in amorphous In–Ga–Zn oxide (In:Ga:Zn = 10:1:1)", "cell": {"name": "cell 5, site 176", "atoms_with_no_defect": "In60 Ga6 Zn6 O105", "side_Å": 13.35, "film's_density_g/cm³": 6.57}, "charge": "−1", "hydrogen_is": "H on metal", "atoms_within_4_Å_of_the_defect_or_described_below,_by_their_numbers_in_this_cell,_xyz_in_Å": "H 177: 0.00 0.00 0.00; In 56: -0.16 -0.05 1.86; In 24: -1.87 1.13 -0.22; O 140: -2.23 -0.62 1.01; O 176: 1.93 0.28 1.80; O 145: -1.88 -0.36 -1.87; O 94: -1.11 1.98 1.63; Ga 63: 2.86 -0.04 0.22; O 90: 2.37 1.02 -1.28; Zn 66: -2.19 -1.85 -0.49; O 106: -1.04 2.46 -1.52; In 8: 1.79 -0.68 -2.43; O 133: 2.57 -1.70 -0.56; O 129: -0.86 -3.11 0.23; O 162: 0.47 -1.78 2.98; O 165: 0.68 -2.60 -2.50; Zn 69: -0.54 1.63 -3.27; In 13: 1.17 -3.50 -0.59; O 86: 0.27 -0.15 -3.77; O 122: -0.80 0.48 3.84; In 40: 0.18 3.63 1.61; In 21: -1.11 -1.81 -3.38", "about_this_form": ["This form came from a search for H on metal, which usually isn't the lowest at this charge: in r²SCAN a hydroxyl beside a metal–metal bond is often lower."], "nuclei": [{"nucleus": "²H of atom 177", "is": "an H on metal", "neighbours_(and_how_many_O_each_metal_has)": "In at 1.87 Å (5 O), In at 2.20 Å (5 O); nearest O at 2.52 and 2.65 Å", "C_Q_MHz": {"r²SCAN": 0.03, "LAK": 0.031, "HSE06": 0.031}, "η": {"r²SCAN": 0.78, "LAK": 0.81, "HSE06": 0.78}}, {"nucleus": "¹⁷O of atom 94", "is": "the most changed O within 4 Å", "neighbours_(and_how_many_O_each_metal_has)": "In at 2.09 Å (5 O), In at 2.18 Å (5 O), In at 2.25 Å (5 O), In at 2.35 Å (5 O)", "from_the_defect_Å": 2.8, "in_the_perfect_film": "In at 2.04 Å (5 O), In at 2.09 Å (5 O), In at 2.12 Å (5 O)", "moved_from_there_Å": 0.25, "in_the_perfect_film_in_r²SCAN": {"C_Q_MHz": 3.35, "η": 0.93}, "C_Q_MHz": {"r²SCAN": 2.15, "LAK": 1.99, "HSE06": 2.31}, "η": {"r²SCAN": 0.75, "LAK": 0.73, "HSE06": 0.78}}, {"nucleus": "¹¹⁵In of atom 56", "is": "the nearest metal to an H on metal", "neighbours": "O at 2.11, 2.14, 2.15, 2.25 and 2.31 Å; H at 1.87 Å; nearest metal In at 2.95 Å", "from_the_defect_Å": 1.87, "in_the_perfect_film": "O at 2.04, 2.06, 2.12, 2.13 and 2.15 Å; nearest metal In at 3.12 Å", "moved_from_there_Å": 0.31, "in_the_perfect_film_in_r²SCAN": {"C_Q_MHz": 167, "η": 0.25}, "C_Q_MHz": {"r²SCAN": 222, "LAK": 220, "HSE06": 233}, "η": {"r²SCAN": 0.98, "LAK": 1.0, "HSE06": 0.99}}], "other_atoms_within_4_Å": {"columns": "the atom (and its neighbours), its distance from the defect in Å, C_Q in MHz in the perfect film in r²SCAN, the same here in r²SCAN, LAK and HSE06, and η here in r²SCAN", "rows": ["In 24 (5 O and 1 H, was 5 O) 2.20 200 -185 -185 -196 0.64", "O 140 (In2GaZn) 2.52 3.62 2.79 2.67 2.90 0.52", "O 176 (In3Ga, was In2Ga) 2.65 4.68 2.57 2.34 2.77 0.36", "O 145 (In3Zn) 2.68 3.45 3.62 3.43 3.82 0.27", "Ga 63 (4 O) 2.87 -15.9 -17.3 -17.3 -18.0 0.71", "O 90 (In2Ga) 2.87 4.97 5.34 4.91 5.63 0.34", "Zn 66 (4 O, was 5 O) 2.91 14.2 34.3 35.0 34.4 0.37", "O 106 (In2Zn) 3.07 4.76 4.31 3.95 4.58 0.44", "In 8 (5 O) 3.09 240 232 229 245 0.72", "O 133 (In3Ga) 3.13 -3.80 -3.75 -3.54 -3.89 0.70", "O 129 (In3Zn) 3.24 -1.81 -1.75 -1.62 -1.87 0.59", "O 162 (In4) 3.50 2.42 2.31 2.17 2.41 0.92", "O 165 (In4) 3.68 -0.81 1.00 0.91 1.11 0.72", "Zn 69 (4 O) 3.69 19.1 17.8 18.2 18.0 0.34", "In 13 (6 O) 3.74 -194 -203 -201 -214 0.40", "O 86 (In3Zn) 3.78 2.63 2.75 2.63 2.76 0.35", "O 122 (In4) 3.95 -1.32 0.98 0.95 -1.06 0.93", "In 40 (5 O) 3.97 -159 -201 -200 -214 0.45", "In 21 (6 O) 3.99 -131 -155 -153 -165 0.25"]}, "run_times": ["r²SCAN ground state, with core levels and field gradients, in VASP, 2 runs (177 to 178 atoms): 444 to 831 s each on 16 vCPUs (AMD EPYC, Intel Xeon).", "LAK ground state, with core levels and field gradients, in VASP (178 atoms): 875 s on 16 vCPUs (Intel Xeon).", "HSE06 ground state, with core levels and field gradients, in VASP (178 atoms): 4,142 s on 16 vCPUs (AMD EPYC)."]}